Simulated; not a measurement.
{"formula": "Mo0.75Nb0.25Se2", "space_group": "R3m", "property": "random alloy", "of": {"alloy": "Mo1-xNbxSe2", "x": 0.25}, "method": {"name": "r²SCAN+rVV10 on a special quasirandom cell of 60 atoms, at 0 K and without the entropy of mixing", "program": "The DFT code, and icet 4.0 for the arrangement", "known_error": "We have no test on such alloys, and in our tests on eight alloys of two metals, the mixing energy missed the measured or fitted one by 17 meV per atom on average, and by 48 in Cu–Au."}, "notes": ["In our tests on metals, r²SCAN made strong magnets' moments 14% too large on average, and gave moments to many that have no magnetic order, which can also shift a mixing energy.", "Without a U, r²SCAN's gap in a compound with moments on an open d shell can be several times too narrow, or missing.", "The distances are means over each shared site's 6 nearest atoms.", "The formation energy is relative to bcc Mo, bcc Nb and trigonal Se.", "Our list of phases has no other structure of this formula, so none was compared."], "values": {"mixing_energy_meV_per_atom": 7.1, "interaction_parameter_eV_per_shared_site": 0.114, "formation_energy_eV_per_atom": -0.81, "net_spin_moment_μB_per_atom": 0.03, "mean_sizes_of_spin_moments_in_atomic_spheres_μB": {"Mo": 0.05, "Nb": 0.12}, "density_g_per_cm3": 6.73, "volume_Å3_per_atom": 20.83, "volume_above_vegards_law_percent": -1.3, "mean_nearest_neighbour_distances_Å": {"Mo–Se": 2.53, "Nb–Se": 2.58}}, "structure": {"cell": {"a": 3.356, "c": 19.223}, "sites": [[{"Mo": 0.75, "Nb": 0.25}, "3a", 0, 0, 0], ["Se", "3a", 0, 0, 0.2476], ["Se", "3a", 0, 0, 0.4192]], "relaxed_in": "r²SCAN+rVV10", "starting_structure": "one between the relaxed MoSe2 and NbSe2, both begun in the structure of MoSe2, which is a calculated one from the Open Quantum Materials Database"}, "ground_state": {"method": "r²SCAN+rVV10", "program": "dft", "energy_above_hull_meV_per_atom": 7}, "notes_on_the_results": {"notes": ["The cell has no gap in r²SCAN+rVV10, so HSE06 wasn't run.", "By a learned potential, NbSe2 would distort in this structure and gain 1 meV per atom. Its energy and volume leave that out, while the alloy's cell was free to distort, so the mixing energy may be too low, and the departure from Vegard's law may be the distortion's.", "The mixing energy takes the end members on the cell's own k-points, and would be 7.1 meV per atom with them on their usual meshes. In our tests on small cells of metals, the k-points left errors of up to 4 meV per atom in the mixing energy.", "The cell's spins were started in the ferromagnetic order that was found for NbSe2. No other start was tried, so a lower state may exist, and a real alloy's spins may be disordered. The mixing energy is taken from each end member's own lowest state, which for MoSe2 has no moments.", "The structure is the supercell's average, in MoSe2's symmetry, and the atoms lie up to 0.08 Å from its sites. A learned potential took the relaxation's first steps, and DFT finished it."]}, "run_times": {"this_property": ["r²SCAN+rVV10 single point, 10 runs: from 5 s (3 atoms, 196 k-points, spin-polarised) to 60 s (3 atoms, 1,800 k-points, spin-polarised) on 4 vCPUs (AMD EPYC), summing to 2.8 min.", "r²SCAN+rVV10 single point, 6 runs (spin-polarised, light settings): from 9 s (6 atoms, 250 k-points) to 25 s (12 atoms, 400 k-points) on 16 vCPUs (AMD EPYC), summing to 90 s.", "r²SCAN+rVV10 single point (60 atoms, 90 k-points, spin-polarised): 4.7 min on 32 vCPUs (AMD EPYC).", "r²SCAN+rVV10 relaxation, 4 runs (3 atoms): from 3 s (196 k-points, 2 steps) to 23 s (578 k-points, spin-polarised, 7 steps) on 4 vCPUs (AMD EPYC), summing to 38 s.", "r²SCAN+rVV10 relaxation, 6 runs (spin-polarised): from 28 s (3 atoms, 3,200 k-points, 4 steps) to 9.4 min (60 atoms, 36 k-points, 5 steps) on 16 vCPUs (AMD EPYC), summing to 21 min.", "r²SCAN+rVV10 single point with band energies, 3 runs (3 atoms, 196 k-points): from 3 s (bands at 19 k-points) to 5 s (bands at 112 k-points) on 4 vCPUs (AMD EPYC), summing to 11 s.", "r²SCAN+rVV10 single point with band energies, 3 runs (3 atoms, 3,200 k-points, spin-polarised): from 16 s (bands at 11 k-points) to 18 s (bands at 32 k-points) on 16 vCPUs (AMD EPYC), summing to 51 s.", "The learned potential PET-MAD, first guess at the structure, which DFT may not use (3 atoms): 11 s on 4 vCPUs (AMD EPYC).", "The learned potential PET-OMat, relaxations of the shaken end members, with the choice of their supercell (60 atoms): 98 s on 4 vCPUs (AMD EPYC).", "icet and the learned potential PET-OMat, search for a special quasirandom structure, and its relaxation to start DFT from (60 atoms): 47 s on 4 vCPUs (AMD EPYC).", "r²SCAN+rVV10 relaxation, unconverged (60 atoms, 36 k-points, spin-polarised, 6 steps): 19 min on 16 vCPUs (AMD EPYC).", "Together these used 14 vCPU-hours.", "Its runs, timed or not, include those on its pure end members."]}}